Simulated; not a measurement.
{"formula": "C2H8Cl2MnN4O2", "space_group": "Iba2", "property": "lattice thermal conductivity", "of": {"temperature_K": 300}, "method": {"name": "the phonons' Boltzmann equation with three-phonon, four-phonon and isotope scattering but none by spins, and wave-like tunnelling between branches, on forces from r²SCAN+rVV10", "program": "The DFT code, phono3py 4.13 and FourPhonon 1.3, with our own scripts for the force constants", "known_error": "In our tests near 300 K, some in PBEsol, crystals that were too anharmonic for this method or had imaginary modes came out at 0.3 to 4 times the measured value."}, "notes": ["The forces are those of the antiferromagnetic state that was calculated, at 0 K. Heat that the spins carry is left out, and so is their scattering of phonons. That scattering would lower the lattice's part, above all where the spins are disordered. In our test at 300 K, MnF₂, MnO and MnTe, and NiO and Fe₂O₃ with a U, came out at 0.7 to 1.4 times their measured conductivities, but Cr₂O₃ at 3.4 times.", "An element's sites are numbered in the order in which the structure lists them.", "Wavevectors q are in the reciprocal axes of the conventional cell.", "The remaining notes are on the crystal's structure and ground state.", "Without a U, the gap in r²SCAN+rVV10 of a compound with moments on an open d shell can be several times too narrow.", "r²SCAN+rVV10 can choose the wrong magnetic order, or give one to a crystal that really has none."], "caution": "Some of these results are doubtful; see the notes after them.", "values": {"conductivity_W_per_m_K": null}, "structure": {"cell": {"a": 8.901, "b": 12.64, "c": 7.122}, "sites": [["Mn", "4a", 0, 0, 0.0004], ["C", "8c", 0.0717, 0.2411, 0.0105], ["O", "8c", 0.0207, 0.165, 0.5097], ["N", "8c", 0.0352, 0.3323, 0.0955], ["N", "8c", 0.2034, 0.2344, 0.9213], ["H", "8c", 0.0645, 0.3377, 0.6622], ["H", "8c", 0.1064, 0.3947, 0.0983], ["H", "8c", 0.2294, 0.1629, 0.866], ["H", "8c", 0.2117, 0.2133, 0.4453], ["Cl", "8c", 0.2076, 0.0108, 0.2486]], "relaxed_in": "r²SCAN+rVV10", "starting_structure": "a measured one from the Crystallography Open Database"}, "ground_state": {"method": "r²SCAN+rVV10", "program": "dft", "energy_above_hull_meV_per_atom": 25, "magnetic_order": "antiferromagnetic"}, "notes_on_the_results": {"notes": ["The conductivity isn't settled, since the calculation gives its phonons a mean width of 44.5% of their frequencies, counting none as over 100%, which is too wide for the method, whose limit is 8%. That width may be the method's error, since the crystal has stiff bonds, with phonons up to 3641 cm⁻¹, and where such bonds swing, as in a molecular ion, this method can overstate four-phonon scattering. Without four-phonon scattering, whose calculated rates are unsure once they are so high, the mean width would be 4.4%. The fitted force constants give no imaginary phonon.", "Much of the heat would pass by tunnelling between modes, which this method overestimates in a crystal of weakly bound layers, chains or molecules. The solution itself came to 1.56 W/(m K), as a mean over directions. That and the figures below may be far off, and count as no values. In our tests, crystals that were too anharmonic mostly came out at 0.4 to 0.9 times their measured conductivities, but CuI at 4 times. The force constants were fitted to the forces in 70 randomly displaced supercells, with Born charges found by perturbation theory with PBEsol+U, on the crystal as relaxed in that, with a U of 3.9 eV on Mn.", "By direction, the solution came to 1.97 W/(m K) along a, 1.74 along b and 0.98 along c. The lowest isn't settled, since much of it is tunnelling between modes, which this method overestimates across weakly bound layers or chains. The middle principal value, 1.74, may be too high, since 88% of it is tunnelling between modes, which this method overestimates across weakly bound chains or molecules.", "The heat capacity is 1.97 MJ/(m³ K). In displacements as large as classical thermal motion's, the cubic forces are 15% of the harmonic ones. The strongest bonds set that figure, which says little of a loosely held atom. Over all the modes, most of which carry little heat, the phonons' widths are on average 44.5% of their frequencies, and would be 4.4% without four-phonon scattering. Four-phonon collisions make 61% of the scattering of those that carry the heat.", "Half of the heat is carried by phonons below 40 cm⁻¹, and nine tenths below 165, in a spectrum that reaches 3641 and whose widest gap runs from 1689 to 3358. Half is carried by free paths of over 3.8 nm, in modes that hold 0.65% of the heat capacity. Half is carried by phonons that are faster than 2.4 km/s, and half by those that live longer than 1.5 ps. These medians follow whichever modes still carry the heat, so more scattering can raise them.", "By frequency, in steps of 25 cm⁻¹ from zero, the shares of the heat are 12, 59, 12, 2, 1, 2, 3, 2 and 2%, with 4% above 225. By branch, counted from the lowest at each wavevector, the first 6 carry 25, 32, 25, 1, 1 and 1%, and the other 108 together 16%.", "These are the 8 modes with the largest shares of the heat on this mesh of 150 wavevectors, each with its number of equivalent wavevectors, its frequency, speed and lifetime, and their joint share: branch 3 at q = (0, 0, 1/5), ×2, 35 cm⁻¹, 3.4 km/s, 3.5 ps, 5.2%; branch 2 at q = (1/5, 0, 1/5), ×4, 28 cm⁻¹, 2.4 km/s, 3.6 ps, 4.2%; branch 3 at q = (1/5, 0, 0), ×2, 29 cm⁻¹, 3.6 km/s, 3.5 ps, 4.2%; branch 3 at q = (1/5, 0, 1/5), ×4, 41 cm⁻¹, 3.2 km/s, 2.0 ps, 4.1%; branch 1 at q = (1/5, 1/3, 1/5), ×8, 28 cm⁻¹, 2.4 km/s, 2.1 ps, 4.0%; branch 2 at q = (0, 0, 1/5), ×2, 18 cm⁻¹, 1.9 km/s, 8.5 ps, 3.9%; branch 3 at q = (0, 1/3, 0), ×2, 43 cm⁻¹, 4.6 km/s, 1.6 ps, 3.9%; branch 2 at q = (1/5, 1/3, 1/5), ×8, 36 cm⁻¹, 2.5 km/s, 1.7 ps, 3.8%. The modes nearest Γ also stand for the longer waves that the mesh misses, so their shares, and those of the lowest frequencies, depend on the mesh. The four-phonon rates are sampled at random, so the lifetime and share of a mode that is scattered mostly that way can be far off.", "It would be 37% higher without four-phonon scattering, the same with one isotope of each element, and the same by relaxation times. Tunnelling between modes gives 85% of it, or 1.3 W/(m K), which is left out of the shares of the heat above. Our own correction for the longest sound waves, which phono3py's mesh samples poorly, gives 3% of the conductivity. In grains of 100 nm, whose walls scatter every phonon, it is 1.55 W/(m K), or 99% as much. That includes 1.3 W/(m K) of tunnelling, which was calculated again with the walls' scattering added to the modes' widths. Of the heat in those grains, tunnelling aside, half is carried below 41 cm⁻¹ and nine tenths below 170, and the lowest three branches carry 81%. Tunnelling isn't calculated again for the mean values without four-phonon scattering and with one isotope of each element, but is held at 1.3 W/(m K).", "By the fitted force constants, the lowest optical mode at Γ is 67 cm⁻¹, moving the atoms mostly along c, with 41% of its kinetic energy on N (30% on N1 and 11% on N2), 31% on Mn and 13% on Cl; and the lowest mode of the waves that double the cell, at q = (1/2, 1/2, 0), is 24 cm⁻¹, moving the atoms mostly along c, with 33% of its kinetic energy on Cl, 33% on Mn, 13% on N and 12% on O. Under 40 cm⁻¹ the fit can be off by tens of cm⁻¹, and can hide a weak instability. A mode can be low because its atoms are heavy, so these shares needn't show which atom is held most loosely.", "At 300 K its phonons are strongly damped. Heat then also shifts their frequencies, which is left out, and can change the value by a third or more. The widths and the four-phonon share may be too high, and the conductivity too low, since the crystal has stiff bonds, with phonons up to 3641 cm⁻¹, and where such bonds swing, as in a molecular ion, this method can overstate four-phonon scattering. Hydrogen's zero-point motion is large, and its effect on the force constants is left out. In our test, r²SCAN gave LiH 1.5 times its measured conductivity, and NaH 3 times a pressed pellet's.", "A separate calculation of its harmonic spectrum, by frozen waves, found no imaginary mode at its own wavevectors.", "The remaining notes are on the crystal's structure and ground state.", "Its volume ends 5% smaller than in the measured structure from which it began. The calculation leaves out thermal and zero-point expansion."]}, "run_times": {"this_property": ["Drawing of randomly displaced supercells: 4 s on 4 vCPUs (AMD EPYC).", "r²SCAN+rVV10 single point, 74 runs (spin-polarised): from 8 s (114 atoms, 4 k-points) to 82 s (190 atoms, 4 k-points) on 16 vCPUs, summing to 31 min.", "PBEsol+U single point (38 atoms, 32 k-points, spin-polarised): 7 s on 16 vCPUs (AMD EPYC).", "PBEsol+U relaxation, 2 runs (38 atoms, spin-polarised): 29 s (32 k-points, 12 steps) and 50 s (5×5×5 k-mesh, 2 steps) on 16 vCPUs.", "PBEsol+U single point with band energies, 2 runs (38 atoms, 5×5×5 k-mesh, spin-polarised): 36 s (bands at 48 k-points) and 50 s (bands at 78 k-points) on 16 vCPUs (Intel Xeon).", "PBEsol+U DFPT permittivity and Born charges with their ground state (38 atoms, 3×3×3 k-mesh, further k-points of its own for the field's response, spin-polarised): 77 s on 16 vCPUs (Intel Xeon).", "phono3py and FourPhonon, phonon Boltzmann transport with three-phonon scattering and randomly sampled four-phonon processes, after a fit of force constants to given forces (38 atoms, 150 three-phonon q-points): 15 min on 16 vCPUs (Intel Xeon).", "Together these used 13 vCPU-hours."]}}